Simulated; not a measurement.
{"formula": "RaAu2O4", "space_group": "I4_1/a", "property": "band gap", "method": {"name": "HSE06, without phonons or spin–orbit coupling, but for the values that name the coupling", "program": "dft", "known_error": "In our one test on a compound with trivalent Cu, Ag or Au, the mixed-valent AgO, HSE06's gap was a few tenths of an eV narrower than the measured one, though it often overstates other metals' gaps between d levels."}, "notes": ["If this gap lies between the filled and the empty d levels of Au, excitations within that shell can absorb light far below it.", "HSE06's band edges were sought on its k-mesh, at points where the ground state's bands lie at or near their edges, and where its own levels pointed to a narrower gap. So a place that symmetry doesn't fix is usually taken from those bands, and is only rough.", "The change that spin–orbit coupling makes to the gap is from HSE06 made self-consistent with it.", "Coordinates of k are in the reciprocal axes of the conventional cell.", "The remaining notes are on the crystal's structure and ground state.", "Nearly all the compounds of Ra from which the hull is built are copies of like elements' compounds, so a missing competing phase is likelier than usual."], "structure": {"origin_choice": 2, "cell": {"a": 6.613, "c": 10.279}, "sites": [["Ra", "4a", 0, 0.25, 0.125], ["Au", "8d", 0, 0, 0.5], ["O", "16f", 0.1495, 0.008, 0.3304]], "relaxed_in": "r²SCAN", "starting_structure": "a guess, made by putting other elements into another crystal's structure, with its cell estimated from like compounds, by learned potentials and a fit to DFT's volumes"}, "values": {"band_gap_eV": 3.03, "gap_type": "indirect", "valence_top_at": "Γ", "conduction_bottom_at": "near k = (0, 0, 0.5)", "least_direct_gap_eV": 3.07, "least_direct_gap_at": "Γ", "band_gap_with_spin_orbit_eV": 2.98, "gap_type_with_spin_orbit": "direct, or nearly so", "least_direct_gap_with_spin_orbit_eV": 2.98}, "ground_state": {"method": "r²SCAN", "program": "dft", "energy_above_hull_meV_per_atom": 0, "band_gap_eV": 1.79, "band_gap_with_spin_orbit_eV": 1.76, "magnetic_order": "none"}, "notes_on_the_results": {"notes": ["In hindsight, the test on AgO probably shows no error of HSE06's."]}, "run_times": {"this_property": ["HSE06 single point with band energies (14 atoms, 4×4×4 k-mesh, bands at 3 k-points): 14 s on 32 vCPUs (AMD EPYC).", "HSE06 single point with band energies (14 atoms, 16 k-points, bands at 2 k-points): 15 s on 16 vCPUs (Intel Xeon).", "HSE06+SOC single point with band energies (14 atoms, 16 k-points, bands at 2 k-points): 2.1 min on 32 vCPUs (AMD EPYC).", "Together these used 78 vCPU-minutes."]}}